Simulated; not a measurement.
{"formula": "PdAgAl2", "space_group": "P4/mmm", "property": "Bader charges", "method": {"name": "r²SCAN, with Bader's analysis of the density", "program": "our DFT code", "known_error": "In our tests on over 100 crystals, our DFT code's and VASP's mean charges of an element differed by 0.01 e in the median, and by about 0.3 e at most, in perchlorates, where our DFT code's match a calculation with all the electrons."}, "notes": ["A Bader charge is not an oxidation state: in a salt it's usually smaller, and in an alloy it also counts how the atoms share the space.", "Our own script averages the atoms' charges, and gives any maximum of the density on a bond between two like atoms of a non-metal or metalloid to those atoms.", "Electrons between the atoms, as in an electride, count as an atom's unless the density has a maximum there."], "values": {"mean_charges_e": {"Pd": -1.76, "Ag": -1.34, "Al": 1.55}, "mean_basin_volumes_Å3": {"Pd": 22.5, "Ag": 21.2, "Al": 8.2}}, "structure": {"cell": {"a": 4.374, "c": 3.138}, "sites": [["Pd", "1a", 0, 0, 0], ["Ag", "1c", 0.5, 0.5, 0], ["Al", "2e", 0, 0.5, 0.5]], "relaxed_in": "r²SCAN", "starting_structure": "a calculated one from the Alexandria database"}, "ground_state": {"method": "r²SCAN", "program": "our DFT code", "energy_above_hull_meV_per_atom": 84, "magnetic_order": "none"}, "run_times": {"this_property": ["Our DFT code, r²SCAN single point with Bader charges (4 atoms, 3,388 k-points): 19 s on 4 vCPUs (Intel Xeon)."]}}